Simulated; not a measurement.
{"formula": "TiRhIrZn", "space_group": "F-43m", "property": "optical response and colour of a metal", "method": {"name": "r²SCAN", "program": "dft", "known_error": "In our tests on 21 metals, its reflectance near 633 nm missed the measured one by 4 percentage points in the median, but by 19 to 28 in copper, TiN and AuAl₂, and in an earlier test by 38 in VN."}, "notes": ["The spectrum is that of independent particles, without local fields or spin–orbit coupling. The free electrons' damping isn't calculated, but taken as 0.1 eV. The transitions between bands are smeared by 0.1 eV, and their lifetimes, which would smooth peaks and dips, are left out.", "A reflectance is a flat surface's at normal incidence, and the colour is that of its mirror reflection in daylight. They and ε are means over polarisations. The film is free-standing and has that mean ε, and the sunlight is AM1.5G. The sphere is far smaller than the wavelength, and a value for a range is a mean over photon energy. The dip is the lowest clear local minimum from 390 to 750 nm, and its place is only rough.", "The lowest plasmon is taken as the first energy at which ε₁ rises through zero with an ε₂ under 2, or under 5 if that zero is sharp. The strongest peak of energy loss can lie far higher. Over 8 eV ε₁ often grazes zero, so the plasmon can be many eV wide, and another zero could have counted. Its energy hasn't been tested against measurement."], "values": {"unscreened_plasma_energy_of_free_electrons_eV": 2.19, "lowest_plasmon_eV": 15.02, "interband_onset_eV": null, "reflectance_percent": {"450 nm": 49, "550 nm": 44, "633 nm": 54, "650 nm": 55}, "permittivity_at_633_nm": {"ε1": 2.4, "ε2": 22}, "dip_in_reflectance": {"wavelength_nm": 550, "reflectance_percent": 44}, "interband_ε2": {"0.5 eV": 52, "0.75 eV": 47, "1 eV": 42, "1.25 eV": 38, "1.5 eV": 36, "2 eV": 21, "3 eV": 23, "5 eV": 9.7}, "colour_CIELAB": {"L*": 75, "a*": 4, "b*": -2, "C*": 5}, "sunlight_absorbed_by_an_opaque_piece_percent": 44, "daylight_through_a_10_nm_film_percent": 24, "absorption_of_a_small_sphere_in_water_um2_per_um3": {"400 to 700 nm": 9.4, "700 to 1350 nm": 3.5}, "mean_interband_ε2_from_800_to_2500_nm": 43}, "structure": {"cell": {"a": 6.064}, "sites": [["Ti", "4a", 0, 0, 0], ["Rh", "4c", 0.25, 0.25, 0.25], ["Ir", "4d", 0.75, 0.75, 0.75], ["Zn", "4b", 0.5, 0.5, 0.5]], "relaxed_in": "r²SCAN", "starting_structure": "a calculated one from the Open Quantum Materials Database"}, "ground_state": {"method": "r²SCAN", "program": "dft", "energy_above_hull_meV_per_atom": 0, "magnetic_order": "none"}, "notes_on_the_results": {"notes": ["The mean ε₁ first rises through zero at 0.21 eV, but with an ε₂ of 74 that is too damped to count as a plasmon. The lowest zero that is sharp, or has little loss, is the plasmon at 15.02 eV.", "Up to 8 eV, the mean ε₂ of the transitions between bands has local peaks of 52 at 0.5 eV and 28 at 3.6 eV. It is already over 1 at 0.3 eV, the lowest energy that is looked at, so no onset is given. A clear window, in which it stays under 1 just above the plasmon, is looked for only where the plasmon lies under 5 eV.", "Between 0.5 and 5 eV, a small sphere of it in water absorbs with its most prominent peak at 2.16 eV, where its cross-section for each volume is 11 μm² per μm³ and ε is 5.4 + 17i. By 5 eV that cross-section has risen further, to 52. The sphere's plasmon needs ε₁ near −3.5 and a small ε₂."]}, "run_times": {"this_property": ["r²SCAN single point with independent-particle optics (4 atoms, 1,024 k-points, 34 empty bands): 2.1 min on 4 vCPUs (AMD EPYC)."]}}